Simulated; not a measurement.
{"film": "amorphous In–Ga–Zn oxide (In:Ga:Zn = 1:4:1)", "defect": "an oxygen vacancy", "method": "Plane-wave PAW DFT in VASP 6.6.1, with the potentials In_d, Ga_d_GW, Zn, O and H, at 450 eV, in a periodic amorphous cell of about 72 metal atoms, made self-consistent at the one k-point (¼, ¼, ¼). Each run begins with a rough one in PBEsol, which in a charged cell gives a BRMIX warning, as it starts from neutral atoms. Every run is a single point at a structure that r²SCAN relaxed in our DFT code, in a cell that a learned potential had quenched. A defect's structure is a minimum from a search about one site. It needn't be the lowest there, nor its charge the stable one. The cell has one defect for about 100 O, and a uniform background cancels any charge. Its O are matched to the perfect film's by the least movement, which also names any vacant site, and a distance from the defect is from the nearest of that site and its H. The O K edge is the absorption of X-rays by one O's 1s electron, in the dipole approximation, as the mean of three polarisations. The cell is made self-consistent, without spin, with a whole 1s electron or half of one taken from that O and from the cell, in the meta-GGA r²SCAN or LAK. With that density held, the empty levels are found at four special k-points. A line's energy is its level, plus the cost in total energy of the whole hole in the same functional, plus one constant for each method, which puts crystalline ZnO's highest peak at 537.6 eV, the median of seven published spectra, which span 1.1 eV. Lines are Gaussians, 1 eV wide at half height, and there are no vibrations or excitations of a second electron. Everything is for 528 to 548 eV. The edge is where the cross-section first reaches 0.25 Mb, the mean energy is weighted by it, and a peak is a maximum that stands out by 3% of the highest. An initial-state shift is the depth of r²SCAN's 1s level with no hole, less the mean in the perfect cell. For that, the levels of the half of the atoms that lie furthest from the defect are aligned with the perfect cell's. The O is the hydroxyl's, or at a vacancy the one within 4 Å whose level the vacancy changes most, up or down. It's compared with the O at the same site of the perfect film. A film's spectrum would be the mean over all its O. In, Ga and Zn count as bonded to O within 2.65, 2.35 and 2.5 Å, and to H within 2.45, 2.2 and 2.25, and H to O within 1.3.", "film's_making": "The film is modelled by 8 cubic, periodic and stoichiometric cells of 174 atoms, with no surface and no hydrogen of their own. A learned potential cooled each from a melt, at 10 K/ps from 1,900 to 700 K, at no pressure. r²SCAN relaxed the cells to zero pressure, though a cube keeps a shear stress of about 1 GPa, and aged them: it put a vacancy (neutral, and +2) or a proton at each O, or a hydride beside each metal atom, relaxed, undid that and relaxed again, and kept any form that was over 0.04 eV lower with no O–O or metal–metal bond. A wider search can still find lower ones. A sputtered or ALD film isn't made so, and its structure may differ.", "known_errors": "At three sites in r²SCAN with a whole hole, a 3×3×3 mesh in place of the four k-points changed the cross-section by 1% on average, and moved the edge and peaks by at most 0.1 eV, though a faint peak can come or go. No larger cell was tried, and no second code has repeated a spectrum.", "lab_check": "Six measured peaks of crystalline β-Ga₂O₃, In₂O₃ and Mg(OH)₂ were compared with our nearest ones. On the scale that we had fixed beforehand, from the highest peaks of ZnO and MgO, r²SCAN's with a whole hole were 1.0 eV off on average, or 30% of the peaks' spacing, which misses our bar of 15%. That matched different peaks of MgO, so after seeing the spectra we set the scale here on ZnO alone. On it the miss is 0.5 eV (15%) with a whole hole in either functional, which is no fresh test. Half a hole does as well on the oxides, but gives no separate first peak in the hydroxide. The heights weren't checked, and we found no measured spectrum of a film like these or of a defect.", "series": "O K edges: oxygen vacancies in amorphous In–Ga–Zn oxide (In:Ga:Zn = 1:4:1)", "cell": {"name": "cell 5, site 133", "atoms_with_no_defect": "In12 Ga48 Zn12 O102", "side_Å": 12.86, "film's_density_g/cm³": 5.53}, "charge": "0", "metals_about_the_vacant_site_in_the_perfect_film": "Ga3Zn", "atoms_within_4_Å_of_the_defect_or_described_below,_by_their_numbers_in_this_cell,_xyz_in_Å": "the vacant site: 0.00 0.00 0.00; Ga 59: 1.23 0.44 -0.53; Ga 55: 0.18 -0.12 1.76; O 159: -2.02 -0.51 1.15; Ga 29: -2.25 0.85 -0.02; Zn 60: -0.82 -0.98 -2.19; O 122: -1.78 0.55 -1.80; O 171: 1.09 -0.32 -2.34; O 124: -1.25 2.43 0.23; O 81: 1.69 2.24 -0.82; O 169: 2.81 -0.71 -0.52; O 163: 0.29 1.63 2.49; O 84: 1.74 -1.12 2.32; O 92: 0.14 -3.13 1.07; O 111: -0.60 -0.91 3.35; Ga 51: 3.19 -1.30 1.22; Ga 46: -0.38 3.22 1.70; O 165: -0.57 -2.91 -2.16; Ga 20: 2.45 -1.69 -2.33; Zn 70: 0.75 -3.69 -0.65; Zn 66: 0.53 -2.60 2.99", "O": "atom 81", "is": "the most changed O within 4 Å", "neighbours_(and_how_many_O_each_metal_has)": "Ga at 1.88 Å (3 O), Zn at 1.92 Å (4 O), In at 2.09 Å (5 O)", "from_the_defect_Å": 2.92, "in_the_perfect_film": "Ga at 1.80 Å (4 O), Zn at 1.94 Å (4 O), In at 2.09 Å (5 O)", "moved_from_there_Å": 0.19, "initial-state_shift_in_r²SCAN_eV": -0.27, "of_which_the_change_from_the_perfect_film_eV": -0.34, "absorption_in_the_perfect_film": {"cross-section_in_Mb_at_every_0.5_eV_from_528_eV": {"r²SCAN, whole hole": "0.00 0.00 0.00 0.00 0.00 0.00 0.02 0.06 0.17 0.45 0.74 0.87 0.98 1.00 0.96 0.92 0.84 0.74 0.68 0.67 0.72 0.69 0.54 0.49 0.49 0.51 0.51 0.46 0.44 0.44 0.41 0.37 0.34 0.31 0.31 0.32 0.35 0.38 0.40 0.42 0.43", "r²SCAN, half a hole": "0.00 0.00 0.00 0.00 0.00 0.01 0.05 0.11 0.22 0.38 0.52 0.70 0.87 0.95 1.03 1.08 1.02 0.93 0.86 0.89 0.93 0.82 0.69 0.64 0.64 0.65 0.60 0.57 0.58 0.55 0.50 0.46 0.39 0.37 0.37 0.38 0.41 0.43 0.45 0.46 0.46", "LAK, whole hole": "0.00 0.00 0.00 0.00 0.00 0.00 0.03 0.07 0.21 0.51 0.75 0.87 0.98 0.98 0.91 0.88 0.80 0.74 0.69 0.65 0.68 0.65 0.51 0.46 0.47 0.49 0.48 0.43 0.41 0.43 0.40 0.36 0.34 0.30 0.29 0.31 0.34 0.38 0.41 0.42 0.42"}, "peaks_in_eV_(and_Mb)": {"r²SCAN, whole hole": "534.4 (1.00), 538.1 (0.73), 540.8 (0.52)", "r²SCAN, half a hole": "535.4 (1.08), 537.9 (0.94)", "LAK, whole hole": "534.2 (1.00), 538.1 (0.69)"}, "edge_eV": {"r²SCAN, whole hole": 532.18, "r²SCAN, half a hole": 532.09, "LAK, whole hole": 532.08}, "mean_energy_eV": {"r²SCAN, whole hole": 538.62, "r²SCAN, half a hole": 538.91, "LAK, whole hole": 538.56}}, "absorption_with_the_defect": {"cross-section_in_Mb_at_every_0.5_eV_from_528_eV": {"r²SCAN, whole hole": "0.00 0.00 0.00 0.00 0.01 0.06 0.16 0.21 0.30 0.49 0.74 0.93 0.91 0.78 0.70 0.66 0.70 0.74 0.73 0.68 0.65 0.66 0.65 0.60 0.54 0.49 0.48 0.51 0.54 0.51 0.42 0.34 0.32 0.35 0.41 0.41 0.40 0.42 0.44 0.43 0.40", "r²SCAN, half a hole": "0.00 0.00 0.00 0.01 0.04 0.12 0.18 0.25 0.35 0.48 0.73 0.92 0.90 0.82 0.76 0.74 0.78 0.82 0.87 0.83 0.82 0.83 0.79 0.74 0.65 0.60 0.61 0.67 0.68 0.58 0.47 0.40 0.40 0.46 0.47 0.46 0.47 0.50 0.50 0.49 0.47", "LAK, whole hole": "0.00 0.00 0.00 0.00 0.01 0.08 0.17 0.21 0.33 0.53 0.76 0.92 0.88 0.74 0.67 0.64 0.69 0.73 0.71 0.65 0.62 0.63 0.62 0.57 0.52 0.47 0.46 0.50 0.53 0.48 0.41 0.34 0.31 0.34 0.39 0.40 0.41 0.43 0.44 0.41 0.39"}, "peaks_in_eV_(and_Mb)": {"r²SCAN, whole hole": "533.7 (0.95), 536.6 (0.74), 542.0 (0.54), 547.0 (0.45)", "r²SCAN, half a hole": "533.7 (0.93), 537.0 (0.87), 541.8 (0.69), 546.8 (0.50)", "LAK, whole hole": "533.6 (0.93), 536.5 (0.73), 541.9 (0.53), 546.8 (0.44)"}, "edge_eV": {"r²SCAN, whole hole": 531.82, "r²SCAN, half a hole": 531.5, "LAK, whole hole": 531.74}, "mean_energy_eV": {"r²SCAN, whole hole": 538.75, "r²SCAN, half a hole": 538.92, "LAK, whole hole": 538.7}}, "change_from_the_perfect_film_eV": {"edge": {"r²SCAN, whole hole": -0.36, "r²SCAN, half a hole": -0.6, "LAK, whole hole": -0.34}, "mean energy": {"r²SCAN, whole hole": 0.13, "r²SCAN, half a hole": 0.01, "LAK, whole hole": 0.13}}, "run_times": ["r²SCAN ground state, with core levels and field gradients, in VASP, 2 runs (173 to 174 atoms): 490 to 711 s each on 16 vCPUs (AMD EPYC, Intel Xeon).", "r²SCAN single point with a core hole, and its absorption at that density, in VASP, 2 runs (173 to 174 atoms): 2,513 to 2,722 s each on 16 vCPUs (AMD EPYC, Intel Xeon).", "r²SCAN single point with half a core hole, and its absorption at that density, in VASP, 2 runs (173 to 174 atoms): 1,323 to 2,326 s each on 16 vCPUs (AMD EPYC, Intel Xeon).", "LAK single point with a core hole, and its absorption at that density, in VASP, 2 runs (173 to 174 atoms): 2,171 to 2,564 s each on 16 vCPUs (AMD EPYC, Intel Xeon).", "LAK ground state, with core levels and field gradients, in VASP, 2 runs (173 to 174 atoms): 801 to 862 s each on 16 vCPUs (AMD EPYC, Intel Xeon)."]}